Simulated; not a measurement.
{"formula": "Pd4AgBi", "space_group": "C2/m", "property": "electric field gradients and quadrupole couplings", "method": {"name": "r²SCAN", "program": "our DFT code", "known_error": "In our tests on 74 crystals, 83 quadrupole couplings of various elements lay typically 10% from the measured ones, and within 25% four times in five, though small ones can be far off."}, "notes": ["The gradients are for atoms at rest. Vzz is the tensor's principal value of largest size. A coupling is the size of eQVzz/h, for the isotope's tabulated quadrupole moment Q (Stone, IAEA, INDC(NDS)-0833, 2021, and for Bi arXiv:2503.19488). A site's number counts its element's sites in the structure's order. The gradients are calculated with harder PAW data than usual, which can change the gradients at elements other than Bi by about a tenth.", "Spin–orbit coupling is left out, which can move the gradients at and beside Bi. In our tests it moved some heavy elements' by next to nothing, and Bi's in Bi₂Se₃ by over half."], "caution": "Some of these results are doubtful; see the notes after them.", "structure": {"cell": {"a": 9.084, "b": 4.013, "c": 5.871, "beta": 109.39}, "sites": [["Pd", "4i", 0.3303, 0, 0.161], ["Pd", "4i", 0.3347, 0, 0.6726], ["Ag", "2a", 0, 0, 0], ["Bi", "2c", 0, 0, 0.5]], "relaxed_in": "r²SCAN", "starting_structure": "a calculated one from the Alexandria database"}, "values": {"sites": {"Pd1": {"Vzz_1e21_V_per_m2": -3.59, "asymmetry": 0.1, "isotope": "105Pd", "quadrupole_coupling_size_MHz": 57.3, "highest_NQR_line_MHz": 17.1}, "Pd2": {"Vzz_1e21_V_per_m2": -3.03, "asymmetry": 0.61, "isotope": "105Pd", "quadrupole_coupling_size_MHz": 48.3, "highest_NQR_line_MHz": 13.6}, "Ag": {"Vzz_1e21_V_per_m2": 7.31, "asymmetry": 0.34}, "Bi": {"Vzz_1e21_V_per_m2": 18.1, "asymmetry": 0.37, "Vzz_axis": "along c (towards a neighbouring Ag)", "isotope": "209Bi", "quadrupole_coupling_size_MHz": 185, "highest_NQR_line_MHz": 30.4}}}, "ground_state": {"method": "r²SCAN", "program": "our DFT code", "energy_above_hull_meV_per_atom": 38, "magnetic_order": "none"}, "notes_on_the_results": {"notes": ["By Löwdin's projections, Bi's p orbital along the axis of Vzz holds 1.02 electrons, and the two across it 1.05 each on average. These counts move charge from anions to cations, so they compare only between sites with like neighbours, and to about 0.03 electron. In our tests an imbalance of under 0.2 electron followed the gradient poorly.", "The gradient at Pd1 and Pd2 is what is left of large parts that cancel. In our repeats of gradients over 0.3 × 10²¹ V/m² that passed our other checks, our DFT code's and VASP's sizes differed by over a quarter at 3 of 36 sites of Pd and 12 of 55 of Pt.", "At Pd1, Pd2 and Ag, a coarser mesh of k-points may change the gradient by up to a quarter, or by 0.04 × 10²¹ V/m² where it is small."]}, "run_times": {"this_property": ["Our DFT code, r²SCAN single point with electric field gradients, 2 runs (6 atoms, 800 eV cutoff): 31 s (1,944 k-points) and 67 s (3,840 k-points) on 16 vCPUs (AMD EPYC).", "Our DFT code, r²SCAN single point (6 atoms, 972 k-points): 43 s on 4 vCPUs (AMD EPYC).", "Together these used 29 vCPU-minutes."]}}